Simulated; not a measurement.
{"formula": "Cu2FeInTe4", "space_group": "I-4", "property": "band gap and magnetic moments under pressure", "method": {"name": "r²SCAN+rVV10, from cells of slightly less and more volume with the shape and atoms relaxed, at 0 K", "program": "dft", "known_error": "In our tests of r²SCAN on nine mostly stiff crystals without moments, the gap's dE/d ln V was on average 1.0 eV from the measured one and its dE/dP 7 meV per GPa, though a soft crystal's error per GPa can be many times that, and those tests say nothing of a magnet's slopes."}, "notes": ["The remaining notes are on the crystal's structure and ground state.", "r²SCAN+rVV10 can choose the wrong magnetic order, or give one to a crystal that really has none."], "caution": "Some of these results are doubtful; see the notes after them.", "values": {"gap_slope_with_pressure_meV_per_GPa": -20.3, "gap_slope_with_log_volume_eV": 1.12, "least_direct_gap_slope_with_log_volume_eV": null, "log_moment_slope_with_log_volume": 0.24, "hydrostatic_bulk_modulus_GPa": 55.1}, "structure": {"cell": {"a": 6.065, "c": 12.129}, "sites": [["Cu", "2a", 0, 0, 0], ["Cu", "2c", 0, 0.5, 0.25], ["Fe", "2b", 0, 0, 0.5], ["In", "2d", 0, 0.5, 0.75], ["Te", "8g", 0.2345, 0.2702, 0.382]], "relaxed_in": "r²SCAN+rVV10", "starting_structure": "a calculated one from the Alexandria database"}, "ground_state": {"method": "r²SCAN+rVV10", "program": "dft", "energy_above_hull_meV_per_atom": 56, "band_gap_eV": 0.07, "band_gap_with_spin_orbit_eV": 0.0, "magnetic_order": "antiferromagnetic"}, "notes_on_the_results": {"notes": ["With 1% less and more volume (steps of 0.01 in ln V), and the shape and atoms relaxed, in the same magnetic order, the pressure changes by +0.56 and −0.54 GPa, which is a bulk modulus of 55.1 GPa. Each 1% of volume changes a by 0.33% and c by 0.34%.", "The r²SCAN+rVV10 gap changes by −11 meV when squeezed and by +11 meV when stretched, so dE/d ln V is 1.12 eV and dE/dP is −20.3 meV per GPa.", "The least direct gap changes by −3 meV when squeezed and by −5 meV when stretched. Those make no single slope. The squeezed side alone gives a dE/d ln V of 0.26 eV and the stretched side −0.52, and neither counts as a result.", "The integral of the spin density's size, which is 0.54 μB per atom, changes by −0.24% when squeezed and by +0.23% when stretched, so d ln m/d ln V is 0.24.", "Spin–orbit coupling closes the gap in r²SCAN+rVV10, so these values, which leave it out, may be far off.", "The remaining notes are on the crystal's structure and ground state.", "Calculated moments can open a gap as narrow as this crystal's in one that is really a metal, as r²SCAN's do in TaSe₂, though a real gap may also be wider."]}, "run_times": {"this_property": ["r²SCAN+rVV10 relaxation in a fixed cell, 9 runs (16 atoms, 90 k-points, spin-polarised): from 89 s (1 step) to 5.3 min (4 steps) on 16 vCPUs, summing to 28 min.", "r²SCAN+rVV10 single point with band energies, 3 runs (16 atoms, 90 k-points, spin-polarised): from 1.7 min (bands at 178 k-points) to 4.0 min (bands at 174 k-points) on 16 vCPUs, summing to 7.6 min.", "Together these used 9.6 vCPU-hours."]}}